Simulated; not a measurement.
{"formula": "Mg3Ta2O8", "space_group": "Cmce", "property": "vacancy", "of": {"defect": "Mg vacancy", "site": ["Mg", "8e", 0.25, 0.1309, 0.25], "charge": 0}, "method": {"name": "r²SCAN supercell, relaxed in a fixed cell", "program": "dft", "known_error": "In 25 pure metals the vacancy's energy was 0.3 eV from the measured one on average and up to 1.1 eV off, and five vacancies other than O's in compounds with a gap were 0.2 to 1.1 eV too low; no alloy or metallic compound was checked, and of magnetic compounds only two oxides, whose O vacancies were 0.3 and 0.9 eV too high."}, "notes": ["It is in a supercell of 78 atoms that repeats every 10.5 Å.", "In the compound the chemical potential of Mg is at most its element's, and wherever it is lower, the vacancy costs less by as much.", "Only the neutral defect was calculated, though in a crystal with a gap a charged one may cost less.", "An element's sites are numbered in the order in which the structure lists them.", "The values leave out spin–orbit coupling.", "The remaining notes are on the crystal's structure and ground state.", "In a wide-gap oxide of Ti, V, Nb, Ta, Mo or W, the gap in r²SCAN is typically 0 to 15% below the measured edge of absorption, by our tests."], "caution": "The crystal's structure or ground state is in some doubt; see the notes after the results.", "values": {"formation_energy_with_its_atom_put_in_its_element_eV": 10.05, "element_as": "hcp Mg (space group P6_3/mmc)", "change_of_net_moment_muB": 0.0}, "structure": {"cell": {"a": 6.126, "b": 11.873, "c": 8.571}, "sites": [["Mg", "4a", 0, 0, 0], ["Mg", "8e", 0.25, 0.1309, 0.25], ["Ta", "8f", 0, 0.1246, 0.6175], ["O", "8f", 0, 0.0003, 0.2428], ["O", "8f", 0, 0.2431, 0.232], ["O", "16g", 0.2421, 0.116, 0.4913]], "relaxed_in": "r²SCAN", "starting_structure": "a guess, made by putting other elements into another crystal's structure, and relaxing or resizing it with learned potentials"}, "ground_state": {"method": "r²SCAN", "program": "dft", "energy_above_hull_meV_per_atom": 77, "magnetic_order": "none"}, "notes_on_the_results": {"notes": ["Of the sites that DFT relaxed, the cheapest is Mg2. With no atom moved, it would take 11.29 eV in a run without spin, and perhaps far less with spin.", "Relaxing moves the nearest atoms: 6 O by between 0.49 Å inwards and 0.34 Å outwards. That counts only the distance from the site, and the whole move is up to 0.90 Å. The distances that shorten by 0.4 Å or more, to under 3.6 Å, are 1 O–O from 2.90 to 1.46 Å, 1 O–Ta from 3.35 to 2.78 Å, 1 O–Ta from 3.58 to 2.89 Å, 1 Mg–O from 3.51 to 2.91 Å, 1 O–Ta from 4.51 to 3.34 Å, 1 Mg–O from 3.74 to 3.23 Å and 2 more, which may include new bonds.", "The crystal's gap in r²SCAN is 5.38 eV, and the vacancy leaves 2.0 empty states in it, about 3.3 eV above the valence band. Further empty levels lie down to about 0.3 eV under the conduction band, and its filled levels lie up to about 0.1 eV above the valence band.", "A learned potential (PET-OMat) gave DFT its first guesses. It also pushed the atoms around this vacancy to look for other minima, and the lowest that it reached in that way led DFT to the form that counts. Such a search can miss a still lower one. Eight further starting structures for DFT had a new bond between two of the vacancy's anions. Those gave no clearly lower form. Also relaxed: Mg2 from its first guess, 0.10 eV higher (its largest move is O's 0.31 Å); Mg1 from a starting structure with bonded anions, 0.13 eV higher (its largest move is O's 0.65 Å and its shortest new contact is O–O at 1.48 Å); Mg1 from its first guess, 0.21 eV higher (its largest move is O's 0.23 Å); Mg1 from a starting structure with bonded anions, 0.37 eV higher; Mg2 from a starting structure with bonded anions, 0.84 eV higher; Mg1 from a starting structure with bonded anions, 0.92 eV higher; Mg2 from a starting structure with bonded anions, 1.18 eV higher; Mg1 from a starting structure with bonded anions, 1.39 eV higher; Mg2 from a starting structure with bonded anions, 2.04 eV higher.", "The remaining notes are on the crystal's structure and ground state.", "Another structure of this formula, one built by analogy with a form of Zn₃Ta₂O₈, in space group C2/c, lies 20 meV per atom below the crystal."]}, "run_times": {"this_property": ["The learned potential PET-OMat, relaxations of a supercell with a vacancy (77 atoms, 2 defect positions): 2.0 min on 16 vCPUs (AMD EPYC).", "r²SCAN relaxation in a fixed cell, 16 runs (6 k-points): from 18 s (77 atoms, 5 steps) to 98 s (77 atoms, spin-polarised, 14 steps) on 16 vCPUs (AMD EPYC), summing to 11 min.", "r²SCAN single point, 37 runs: from 11 s (77 atoms, 6 k-points) to 49 s (77 atoms, 24 k-points) on 16 vCPUs, summing to 17 min.", "r²SCAN single point (26 atoms, 18 k-points): 8 s on 4 vCPUs (AMD EPYC).", "Together these used 8.0 vCPU-hours.", "Its runs, timed or not, include those on the perfect crystal, but not any shared ones behind its element's energy."]}}